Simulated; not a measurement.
{"title": "The residual resistivity of NiSi2 (fluorite) with Co on sites of Ni, 12.1 for each 100 of all its sites, which is 36% of its Ni sites", "composition, at.%": {"Ni": 21.3, "Si": 66.7, "Co": 12.1}, "the perfect crystal": "NiSi2 (fluorite), Fm-3m (225)", "series": ["The residual resistivity of NiSi2 (fluorite) with Co on sites of Ni", "The residual resistivity of NiSi2 (fluorite) with defects, about 12 for each 100 of all the crystal's sites", "The residual resistivity of silicides with Co on sites of the other element, about 12 for each 100 of all the crystal's sites"], "method": "The Kubo–Greenwood formula, summed by our own script on the levels and velocities of plane-wave PAW DFT in VASP 6.6.1, in r²SCAN, PBEsol and LDA, all on structures that PBEsol relaxed at 400 eV on 2×2×2 k-points. Each method has one self-consistent run on each cell, on 8 other inequivalent k-points, at 400 eV, with a Gaussian smearing of 0.1 eV and the PBE PAW datasets Si, Co and Ni. These cells have no spin, since PBEsol, begun with parallel moments, had kept none over 0.15 μB by the end of its relaxation, though its iterations can lose weak ones. A periodic cell conducts perfectly by itself, so each one's conductivity, as a mean over directions, was summed with an added scattering rate η of 0.1 to 0.5 eV (a Lorentzian's half width), and fitted to 1/(ρ + aη) + cη. The result is the cells' mean ρ, and the extrapolation is our own. The atoms are at rest, so it leaves out phonons, as well as grain boundaries, surfaces, spin–orbit coupling and localisation beyond the cell.", "structures found by": "Three supercells of different shapes each had 69 Ni and 138 Si sites. In each, 25 random Ni atoms were replaced by Co. Each cell was shaken and relaxed on the learned potential PET-MAD, and PBEsol then relaxed its atoms and its cell. The disorder is frozen in, and wasn't annealed. We didn't calculate whether the crystal would hold so much, or would hold it in this form, so a real film may instead have other defects, clusters or a second phase.", "our tests": "We compared about 680 of our results with about 3 defects for each 100 sites, in PBEsol, with the dilute limit by another method and program, which they needn't match exactly. In hosts with ample carriers, about 530 defects with no spin gave a median of 0.99 times that limit, with four fifths between 0.78 and 1.22 times, and all between 0.3 and 2.5. Another 70 weak scatterers, whose limit is under 5 µΩ·cm, gave 0.8 to 2.3 times, and 34 that were run with spin 0.2 to 1.9. In semimetals and other hosts with few carriers, 46 gave 0.1 to 3.3 times. That leaves out the cases that we call unresolved and ten whose guests lay in another place, and no larger amount was compared. The functionals share these errors, so their spread is no bound on them.", "lab check": "This method narrowly passed its lab check on crystals. r²SCAN (or PBEsol, for three with moments) was off by a factor of 1.32 on average, where our limit for passing is 1.35, against the measured residual resistivities of 21 crystals with 2 to 26% of vacancies or solutes. It gave 0.6 to 1.3 times the measured value, but 3.5 times for one nitride whose perfect crystal is unstable. It put in the right order all ten pairs that differ only in amount, and whose measured values differ by over 20%. None had interstitials or exchanged atoms, and none was of NiAl, TiN, Ru, Mo, Rh or Ir.", "doubts": ["Some of these results are doubtful; see the notes after them."], "the methods' range, as % of their mean": 30, "each element's rough share of the states at the Fermi level within the atoms' spheres, in r²SCAN, %": {"Ni": 40, "Si": 32, "Co": 29}, "the first cell": {"vectors, Å": [[5.323, -7.994, 7.993], [-10.689, -8.02, -2.662], [8.028, -8.015, -10.709]], "atoms, Å": [["Si", 1.34, -14.69, -9.36], ["Si", 4.0, -12.02, -6.71], ["Si", 4.01, -12.01, -9.33], ["Si", 6.67, -9.33, -6.71], ["Si", 6.66, -9.33, -9.38], ["Si", -1.36, -14.68, -9.37], ["Si", 1.33, -17.37, -6.7], ["Si", 3.99, -14.67, -4.04], ["Si", 4.03, -14.65, -6.7], ["Si", 6.7, -12.01, -4.03], ["Si", 6.67, -12.03, -6.7], ["Si", -1.35, -17.39, -6.67], ["Si", -1.34, -17.37, -9.36], ["Si", 1.36, -14.67, -6.67], ["Si", 3.99, -17.36, -4.03], ["Si", 6.68, -14.67, -1.36], ["Si", 6.7, -14.65, -4.07], ["Si", 9.35, -12.01, -1.38], ["Si", 9.33, -12.02, -4.02], ["Si", 1.32, -17.36, -4.02], ["Si", 6.68, -17.35, -1.36], ["Si", 4.04, -6.68, -6.7], ["Si", 9.38, -14.67, -1.38], ["Si", 1.33, -20.04, -1.35], ["Si", 1.33, -20.05, -4.02], ["Si", 4.0, -17.36, -1.35], ["Si", -1.36, -12.02, -9.35], ["Si", 1.35, -9.36, -6.69], ["Si", -1.35, -14.68, -6.68], ["Si", 1.34, -12.04, -4.01], ["Si", 1.36, -12.02, -6.68], ["Si", 4.01, -9.33, -4.04], ["Si", 4.0, -9.35, -6.73], ["Si", -4.02, -14.67, -6.7], ["Si", -4.02, -14.67, -9.38], ["Si", -1.35, -12.02, -6.69], ["Si", 1.32, -14.66, -4.02], ["Si", 3.98, -12.03, -1.35], ["Si", 4.01, -12.02, -4.05], ["Si", 6.7, -9.33, -1.35], ["Si", 6.69, -9.34, -4.01], ["Si", -1.35, -14.68, -4.01], ["Si", 1.32, -17.36, -1.34], ["Si", 4.0, -14.66, 1.32], ["Si", 3.98, -14.67, -1.35], ["Si", 6.67, -12.0, 1.34], ["Si", 6.68, -11.99, -1.36], ["Si", -1.37, -17.36, -1.36], ["Si", -1.38, -17.34, -4.02], ["Si", 1.32, -14.66, -1.36], ["Si", 6.67, -14.65, 1.33], ["Si", -6.69, -12.05, -6.7], ["Si", 9.34, -12.0, 1.31], ["Si", -4.0, -9.38, -6.69], ["Si", -4.01, -12.04, -6.72], ["Si", -1.32, -9.35, -4.0], ["Si", -1.33, -9.35, -6.69], ["Si", 1.34, -6.65, -3.99], ["Si", -1.33, -12.05, -4.03], ["Si", 1.31, -9.36, -1.34], ["Si", 1.33, -9.32, -4.0], ["Si", 4.01, -6.67, -1.35], ["Si", 4.0, -6.64, -4.03], ["Si", -3.99, -12.05, -4.05], ["Si", -1.34, -14.68, -1.39], ["Si", 1.34, -12.01, 1.28], ["Si", 1.32, -12.02, -1.35], ["Si", 4.0, -9.36, 1.34], ["Si", 4.01, -9.33, -1.36], ["Si", -4.01, -14.71, -1.35], ["Si", -3.98, -14.69, -4.03], ["Si", -1.31, -12.03, -1.36], ["Si", 1.34, -14.66, 1.29], ["Si", 4.04, -12.01, 3.98], ["Si", 4.0, -12.04, 1.32], ["Si", 6.66, -9.38, 3.97], ["Si", 6.69, -9.34, 1.31], ["Si", -1.35, -14.68, 1.31], ["Si", 1.35, -4.02, -4.01], ["Si", -6.69, -9.35, -4.02], ["Si", -1.37, -17.38, 1.29], ["Si", -4.0, -6.68, -4.01], ["Si", -4.0, -9.36, -4.02], ["Si", -1.32, -6.69, -1.35], ["Si", -1.3, -6.67, -4.01], ["Si", 1.34, -4.01, -1.37], ["Si", -4.0, -12.03, -1.35], ["Si", -1.31, -9.33, 1.31], ["Si", -1.32, -9.35, -1.34], ["Si", 1.32, -6.68, 1.35], ["Si", 1.34, -6.68, -1.36], ["Si", -6.7, -12.03, -1.33], ["Si", -6.69, -12.03, -4.02], ["Si", -3.99, -9.35, -1.35], ["Si", -1.34, -11.99, 1.31], ["Si", 1.34, -9.29, 3.99], ["Si", 1.3, -9.34, 1.32], ["Si", 3.96, -6.66, 4.01], ["Si", 3.99, -6.65, 1.34], ["Si", -4.03, -12.04, 1.35], ["Si", -1.38, -14.66, 3.99], ["Si", -4.01, -4.0, -1.32], ["Si", 1.33, -11.98, 3.97], ["Si", 3.99, -9.32, 6.64], ["Si", 3.99, -9.32, 4.02], ["Si", -4.04, -14.66, 4.0], ["Si", -4.06, -14.69, 1.33], ["Si", -1.37, -12.01, 4.0], ["Si", -9.37, -9.36, -4.03], ["Si", -6.7, -6.67, -1.34], ["Si", -6.68, -9.35, -1.34], ["Si", 4.03, -14.67, -9.35], ["Si", -4.02, -6.67, -1.34], ["Si", 6.68, -12.03, -9.36], ["Si", -1.32, -3.99, -1.35], ["Si", -9.36, -9.35, -1.33], ["Si", -4.0, -9.34, 1.33], ["Si", 6.71, -14.67, -6.72], ["Si", -1.34, -6.67, 1.36], ["Si", 9.35, -12.06, -6.7], ["Si", 1.33, -4.01, 1.33], ["Si", 1.35, -17.39, -9.37], ["Si", 3.99, -20.05, -6.7], ["Si", 6.69, -17.35, -4.04], ["Si", -1.32, -9.31, 3.98], ["Si", 9.37, -14.65, -4.06], ["Si", 1.32, -6.66, 4.0], ["Si", 1.32, -20.07, -6.7], ["Si", -6.7, -12.05, 1.33], ["Si", 4.01, -17.36, -6.7], ["Si", 6.65, -20.03, -4.05], ["Si", 4.01, -9.35, -9.35], ["Si", 9.36, -17.31, -4.05], ["Si", 12.01, -14.66, -1.36], ["Si", 12.0, -14.66, -4.05], ["Si", 3.99, -20.05, -4.04], ["Si", -1.34, -14.67, -12.04], ["Si", 1.34, -12.01, -9.35], ["Co", 5.35, -13.35, -8.05], ["Co", 8.0, -13.33, -5.37], ["Co", 10.68, -13.33, -2.7], ["Co", -2.64, -13.36, -10.69], ["Co", 2.65, -10.69, -8.04], ["Co", 5.35, -8.03, -8.04], ["Co", 2.68, -13.35, -5.35], ["Co", 8.0, -10.67, -2.69], ["Co", -5.35, -13.37, -8.03], ["Co", -2.65, -10.67, -8.02], ["Co", -2.67, -13.36, -5.37], ["Co", -2.69, -16.01, -2.68], ["Co", 0.0, -13.35, -2.69], ["Co", 2.67, -13.35, -0.03], ["Co", 5.33, -13.35, 2.64], ["Co", 8.01, -10.67, 2.63], ["Co", -0.01, -8.02, -2.67], ["Co", 2.69, -5.35, -2.65], ["Co", -0.02, -10.68, -0.01], ["Co", 5.33, -10.66, 5.33], ["Co", -5.36, -13.35, 2.66], ["Co", -0.02, -8.02, 2.65], ["Co", 2.66, -5.32, 2.64], ["Co", -2.68, -13.34, 5.33], ["Co", 2.65, -8.0, 5.34], ["Ni", 0.02, -16.04, -10.69], ["Ni", 2.67, -13.36, -10.71], ["Ni", 5.35, -10.69, -10.71], ["Ni", 0.0, -18.69, -8.04], ["Ni", 2.68, -16.03, -8.04], ["Ni", 8.02, -10.67, -8.05], ["Ni", 2.66, -18.68, -5.37], ["Ni", 5.34, -16.03, -5.36], ["Ni", 5.34, -18.68, -2.71], ["Ni", 7.99, -16.01, -2.71], ["Ni", -2.66, -16.04, -8.03], ["Ni", 0.01, -13.37, -8.03], ["Ni", 0.01, -16.03, -5.37], ["Ni", 5.35, -10.67, -5.36], ["Ni", 0.0, -18.67, -2.7], ["Ni", 2.66, -16.03, -2.7], ["Ni", 5.34, -13.36, -2.69], ["Ni", 5.34, -16.0, -0.03], ["Ni", 8.0, -13.34, -0.04], ["Ni", 0.0, -10.68, -5.35], ["Ni", 2.67, -8.02, -5.36], ["Ni", 2.69, -10.67, -2.7], ["Ni", 5.34, -8.01, -2.7], ["Ni", -0.01, -16.01, -0.01], ["Ni", 5.32, -10.67, -0.03], ["Ni", -5.35, -10.68, -5.33], ["Ni", -2.68, -8.02, -5.33], ["Ni", -5.34, -13.35, -2.67], ["Ni", -2.69, -10.69, -2.68], ["Ni", -2.69, -13.35, 0.0], ["Ni", 2.68, -8.02, -0.01], ["Ni", -2.68, -16.01, 2.64], ["Ni", -0.01, -13.34, 2.66], ["Ni", 2.66, -10.68, 2.66], ["Ni", 5.32, -8.01, 2.64], ["Ni", -8.01, -10.67, -2.67], ["Ni", -5.35, -8.02, -2.68], ["Ni", -2.69, -5.34, -2.67], ["Ni", -5.33, -10.67, -0.01], ["Ni", -2.7, -8.0, -0.02], ["Ni", -0.01, -5.34, -0.01], ["Ni", -2.69, -10.67, 2.67], ["Ni", -0.02, -10.68, 5.33], ["Ni", -10.68, -8.03, -2.66]]}, "notes_on_the_results": {"doubts": ["In r²SCAN, PBEsol and LDA a higher range of η moves the value by over 20%.", "In r²SCAN, PBEsol and LDA the cells have so few levels near the Fermi level that the extrapolation is doubtful.", "The perfect crystal should give zero, but gives 1.5 µΩ·cm in r²SCAN, 0.89 µΩ·cm in PBEsol and 0.79 µΩ·cm in LDA, as the fit can take low transitions between a crystal's own bands for scattering. So the method may not resolve this value, which could be much too high.", "The methods differ by over 30%."]}, "run_times": ["relaxations with the learned potential PET-MAD, and not DFT, 4 runs (207 atoms): 50 to 78 s each on 4 vCPUs (AMD EPYC).", "PBEsol test for moments, in VASP, 4 runs (207 atoms): 991 to 1,670 s each on 32 vCPUs (AMD EPYC, Intel Xeon).", "PBEsol relaxation, in VASP, 4 runs (207 atoms): 783 to 1,135 s each on 32 vCPUs (AMD EPYC).", "r²SCAN single point with optical matrix elements, in VASP, 6 runs (207 atoms): 1,593 to 3,678 s each on 32 vCPUs (AMD EPYC).", "PBEsol single point with optical matrix elements, in VASP, 6 runs (207 atoms): 1,283 to 1,651 s each on 32 vCPUs (AMD EPYC, Intel Xeon).", "LDA single point with optical matrix elements, in VASP, 6 runs (207 atoms): 1,118 to 2,445 s each on 32 vCPUs (AMD EPYC, Intel Xeon)."]}